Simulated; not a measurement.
{"formula": "PuPO", "space_group": "Cmcm", "property": "plasma frequency and Fermi velocity", "method": {"name": "r²SCAN", "program": "The DFT code and BoltzTraP2 26.3.1", "known_error": "In our tests on 28 metals, its plasma frequencies missed the measured ones by 13% in the median and were mostly too high, most of all in the magnets Fe and FeSn, at 1.7 and 2.6 times the measured."}, "notes": ["BoltzTraP2 interpolated the bands from 1513 irreducible k-points. The sums over the Fermi surface are at 300 K, without spin–orbit coupling. The plasma frequency is Drude's, unscreened. All electrons are taken to have one mean free path λ, which isn't calculated. Correlations that make electrons heavier are left out.", "In reality an actinide's 5f bands are much changed by spin–orbit coupling and by correlation, which are left out, so these figures are only a rough guide wherever those bands reach the Fermi level.", "These are the figures of the magnetic order that is given, and can change much with that order.", "The remaining notes are on the crystal's structure and ground state.", "A partly filled 5f shell has several states in r²SCAN, and a calculation can end in one that is up to 0.1 eV per atom above the lowest, with another gap and another ranking of the magnetic orders. In our tests, r²SCAN's volumes for metals with moments on plutonium ran from 6% too small to 10% too large.", "The ground state's moments on plutonium are the spins alone, without the orbital moments that spin–orbit coupling brings. The real moments on plutonium, and their order, may be quite different, and in many such metals they vanish.", "DFT can miss strong correlation in the 5f bands of plutonium, so the real states at the Fermi level may be quite different.", "Without a U, r²SCAN can turn an insulating oxide or halide with moments into a metal.", "r²SCAN can give a metal moments that are too large, or that the real one lacks, and can choose the wrong order."], "caution": "The crystal's structure or ground state is in some doubt; see the notes after the results.", "values": {"plasma_frequency_eV": 3.16, "rms_fermi_velocity_1e5_m_per_s": 2.95, "resistivity_times_mean_free_path_1e-16_ohm_m2": 23.4, "lowest_plasma_frequency_eV": 1.26, "highest_plasma_frequency_eV": 4.89, "resistivity_times_mean_free_path_along_best_axis_1e-16_ohm_m2": 13.6, "resistivity_times_mean_free_path_along_worst_axis_1e-16_ohm_m2": 40.6, "spin_polarisation_of_current_percent": -56}, "structure": {"cell": {"a": 3.912, "b": 12.844, "c": 3.946}, "sites": [["Pu", "4c", 0, 0.1527, 0.25], ["P", "4c", 0, 0.4595, 0.25], ["O", "4c", 0, 0.7472, 0.25]], "relaxed_in": "r²SCAN", "starting_structure": "a calculated one from the Open Quantum Materials Database"}, "ground_state": {"method": "r²SCAN", "program": "dft", "energy_above_hull_meV_per_atom": 0, "magnetic_order": "ferromagnetic", "kind_of_order_is_decided_in_this_method": false}, "notes_on_the_results": {"notes": ["The plasma frequency is 4.89 eV along c, 2.11 along a and 1.26 along b, with a root mean square of 3.16.", "The resistivity times λ is 13.6 × 10⁻¹⁶ Ω m² along c, 33.7 along a and 40.6 along b, with a harmonic mean of 23.4.", "The mean plasma frequency is 1.49 eV for the majority spin and 2.79 eV for the minority spin, which add in squares. In these sums the two spins have 0.66 and 0.06 states per eV and atom, with root-mean-square velocities of 1.45 and 8.88 × 10⁵ m/s. With one relaxation time, the current's spin polarisation is 56%, in favour of the minority spin.", "The remaining notes are on the crystal's structure and ground state.", "A distortion to a lower symmetry strains the crystal by up to 1.3% and shifts atoms by up to 0.02 Å, which is averaged out in the structure that is given."]}, "run_times": {"this_property": ["r²SCAN single point with band energies, 6 runs (6 atoms, 972 k-points, spin-polarised): from 40 s to 81 s (both of those: bands at 320 k-points) on 16 vCPUs, summing to 6.2 min.", "BoltzTraP2, band interpolation and Boltzmann transport, 3 runs (6 atoms): from 16 s (8 bands, 199 irreducible k-points) to 26 s (8 bands, 1,513 irreducible k-points) on 4 vCPUs (AMD EPYC), summing to 59 s.", "Together these used 1.7 vCPU-hours."]}}